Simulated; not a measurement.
{"formula": "Li2MnGe3O8", "space_group": "R-3m", "property": "electric field gradients and quadrupole couplings", "method": {"name": "r²SCAN+U (U = 1.7 eV on Mn)", "program": "dft", "known_error": "In our tests on 74 crystals, none a known magnet or with a U, 83 quadrupole couplings lay typically 10% from the measured ones, but small ones can be far off, and in four salts with nearly degenerate d orbitals Fe's Mössbauer splittings were mostly 1.6 to 3 times too large."}, "notes": ["The gradients are for atoms at rest. Vzz is the tensor's principal value of largest size. A coupling is the size of eQVzz/h, for the isotope's tabulated quadrupole moment Q (Stone, IAEA, INDC(NDS)-0833, 2021). A site's number counts its element's sites in the structure's order.", "The gradients are those of the magnetic state, whose order, uneven filling of the orbitals or slight distortion can give a site a gradient or an asymmetry that the structure's symmetry forbids. Where it makes a site's atoms differ, the largest is given. An NQR line leaves out the hyperfine field of that order, which would split it.", "The remaining notes are on the crystal's structure and ground state.", "In our tests on oxides of divalent Mn or Ni, the gap in r²SCAN with a U was mostly too narrow, by up to 1.8 eV.", "r²SCAN+U can choose the wrong magnetic order, or give one to a crystal that really has none."], "values": {"sites": {"Li": {"Vzz_1e21_V_per_m2": 0.078, "asymmetry": 0.0, "isotope": "7Li", "quadrupole_coupling_size_MHz": 0.075, "highest_NQR_line_MHz": 0.038}, "Mn": {"Vzz_1e21_V_per_m2": -5.65, "asymmetry": 0.0, "Vzz_axis": "along c", "isotope": "55Mn", "quadrupole_coupling_size_MHz": 45.0, "highest_NQR_line_MHz": 13.5}, "Ge": {"Vzz_1e21_V_per_m2": 7.26, "asymmetry": 0.18, "isotope": "73Ge", "quadrupole_coupling_size_MHz": 34.4, "highest_NQR_line_MHz": 5.72}, "O1": {"Vzz_1e21_V_per_m2": -4.37, "asymmetry": 0.0, "isotope": "17O", "quadrupole_coupling_size_MHz": 2.7, "highest_NQR_line_MHz": 0.811}, "O2": {"Vzz_1e21_V_per_m2": -8.2, "asymmetry": 0.69, "isotope": "17O", "quadrupole_coupling_size_MHz": 5.07, "highest_NQR_line_MHz": 1.41}}}, "structure": {"cell": {"a": 5.737, "c": 15.287}, "sites": [["Li", "6c", 0, 0, 0.3877], ["Mn", "3a", 0, 0, 0], ["Ge", "9d", 0.5, 0, 0.5], ["O", "6c", 0, 0, 0.2361], ["O", "18h", 0.1534, 0.8466, 0.1]], "relaxed_in": "r²SCAN+U (U = 1.7 eV on Mn)", "starting_structure": "a calculated one, made by putting other elements into a structure from the Materials Project or the Crystallography Open Database and relaxing it with the learned potential PET-OMat"}, "ground_state": {"method": "r²SCAN+U", "program": "dft", "energy_above_hull_meV_per_atom": 38, "magnetic_order": "antiferromagnetic"}, "notes_on_the_results": {"notes": ["By Löwdin's projections, Mn's d orbitals hold 5.24 electrons, and dxy + dx²−y² − (dxz + dyz)/2 − dz² is −0.04, with z along the axis of Vzz. These counts move charge from anions to cations, so they compare only between sites with like neighbours, and to about 0.03 electron. A positive imbalance makes Vzz more positive, but uneven p orbitals, which aren't counted, often outweigh it.", "The remaining notes are on the crystal's structure and ground state.", "The crystal lies 38 meV per atom above another structure of this formula, one built by analogy with a form of Li₂CoGe₃O₈, in space group P2_13."]}, "run_times": {"this_property": ["r²SCAN+U single point with electric field gradients (28 atoms, 200 k-points, spin-polarised): 23 s on 16 vCPUs (Intel Xeon).", "r²SCAN+U single point (28 atoms, 200 k-points, spin-polarised): 26 s on 16 vCPUs (Intel Xeon).", "Together these used 13 vCPU-minutes."]}}